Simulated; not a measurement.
{"formula": "GeTe2", "space_group": "Fdd2", "property": "spin–orbit splittings at the band edges", "method": {"name": "r²SCAN with spin–orbit coupling", "program": "dft", "known_error": "In our tests on 11 semiconductors with no atom heavier than tellurium, r²SCAN's split-off energies were typically 5% under the measured ones (in Carrier and Wei, arXiv:cond-mat/0403409), while its gaps are usually too narrow, and its spin splittings have had only one test against measurement (Sakano et al., arXiv:1205.3005)."}, "notes": ["The bands, and so the gap, were made self-consistent with spin–orbit coupling, with no atom moved.", "Coordinates of k are in the reciprocal axes of the conventional cell.", "The remaining notes are on the crystal's structure and ground state.", "Without spin–orbit coupling, a narrow gap in r²SCAN+rVV10 of a compound of Sb, Te, Hg or Tl can be too wide as well as too narrow.", "With spin–orbit coupling a gap in r²SCAN+rVV10 is usually too narrow, so it needn't be nearer the real one than the gap without."], "caution": "The crystal's structure or ground state is in some doubt; see the notes after the results.", "structure": {"cell": {"a": 13.406, "b": 25.673, "c": 7.635}, "sites": [["Ge", "8a", 0, 0, 0], ["Ge", "16b", 0.129, 0.1108, 0.2641], ["Te", "16b", 0.0499, 0.426, 0.2836], ["Te", "16b", 0.0563, 0.3713, 0.8322], ["Te", "16b", 0.0809, 0.2678, 0.4065]], "relaxed_in": "r²SCAN+rVV10", "starting_structure": "a guess, made by putting other elements into another crystal's structure, and relaxing or resizing it with learned potentials"}, "values": {"r²SCAN_gap_without_the_coupling_eV": 0.82, "r²SCAN_gap_with_the_coupling_eV": 0.69, "valence_top_at": "Γ", "conduction_bottom_at": "near k = (0.04, 0.04, 0.13)", "valence_spin_splitting_meV": 0, "valence_spin_splitting_coefficient_α_eV_Å": 0.11, "conduction_spin_splitting_meV": 14}, "measured": ["Measured on GeTe2 (amorphous): optical gap 0.85 eV (film, as-deposited, 100 nm thick, Tauc plot).", "Measured on GeTe2 (phase not stated): optical gap 0.81 eV (film, annealed at 160 °C, partly crystallised, Tauc plot).", "Measured on GeTe2 (phase not stated): optical gap 0.7 eV (film, crystallised by annealing at 200 C, 100 nm thick, Tauc plot)."], "ground_state": {"method": "r²SCAN+rVV10", "program": "dft", "energy_above_hull_meV_per_atom": 40, "magnetic_order": "none"}, "notes_on_the_results": {"notes": ["Without the coupling, neither edge is a threefold level that lies clear of the other bands, so no split-off energy is given.", "Spins at the valence edge: the band's two branches lie within 1 meV of each other. Near Γ they part by 2αk, with a linear coefficient α of 0.11 eV Å along [0 1 0], 0.05 along [1 0 0], and next to nothing at right angles to both. The spins circle round the point at right angles to k, in Rashba's pattern. Their component along any one axis makes up at most 53% of their squared length, with each direction of k weighted by its splitting squared. Rashba's pattern makes up 100% of the spins' squared length, with the same weights.", "Spins at the conduction edge: the band's two branches lie 14 meV apart. The edge lies 0.105 Å⁻¹ from Γ, where time reversal makes them meet, and 11 meV lower than the band there. Near Γ they part by 2αk, with α of 0.25 eV Å along [1 0 0] and next to nothing across it. But the edge lies in a direction in which they part far less, so it has been moved by something else, and no linear coefficient describes it.", "The remaining notes are on the crystal's structure and ground state.", "Another structure of this formula, one built by analogy with a form of GeSe₂, in space group I-42d, lies 15 meV per atom below the crystal.", "The ground state's band edges weren't searched for again with spin–orbit coupling, so its gap with that may be too wide."]}, "run_times": {"this_property": ["r²SCAN single point, 2 runs (18 atoms): 20 s (15 k-points) and 51 s (75 k-points) on 4 vCPUs (AMD EPYC).", "r²SCAN single point with band energies, 2 runs (18 atoms, 48 k-points): 19 s (bands at 20 k-points) and 30 s (bands at 45 k-points) on 16 vCPUs (AMD EPYC).", "r²SCAN+SOC single point with band energies (18 atoms, 24 k-points, with a search for the band edges over many further k-points): 2.4 min on 16 vCPUs (AMD EPYC).", "Together these used 56 vCPU-minutes."]}}